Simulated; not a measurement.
{"formula": "MnFe6Ga6", "space_group": "Immm", "property": "dilute substitutional solute", "of": {"solute": "Si"}, "method": {"name": "r²SCAN supercell, relaxed in a fixed cell and corrected for its strain", "program": "dft", "known_error": "In pure non-magnetic metals, plain r²SCAN missed 22 measured heats of solution by 0.13 eV on average and up to 0.5, 32 changes of volume by 0.6 Å³ and up to 3.8, with transition metals' the worst, and 18 bindings with a vacancy by 0.07 eV and up to 0.2, and all three heats at saturation were 0.3 to 0.7 eV too high; no compound was checked; no magnet was checked in this functional."}, "notes": ["One atom of Si took the place of one of Ga or Fe or Mn in a ferromagnetic supercell of 52 atoms that repeats every 9.8 Å, and the atoms were relaxed in the fixed cell. Each of six unlike sites was calculated.", "An element's sites are numbered in the order in which the structure lists them.", "The remaining notes are on the crystal's structure and ground state.", "r²SCAN can give a metal moments that are too large, or that the real one lacks, and can choose the wrong order."], "caution": "Some of these results are doubtful; see the notes after them.", "values": {"replaces": "Ga", "site": ["Ga", "4j", 0.5, 0, 0.1699], "heat_of_solution_from_its_element_eV": -0.28, "chemical_potential_of_the_replaced_atom_for_that_heat_from_its_element_eV": -0.14, "heat_of_solution_at_saturation_eV": 0.19, "change_of_volume_Å3_per_solute_atom": -2.4, "solute_moment_μB": -0.1}, "structure": {"cell": {"a": 4.951, "b": 8.422, "c": 8.55}, "sites": [["Mn", "2a", 0, 0, 0], ["Fe", "4h", 0, 0.2536, 0.5], ["Fe", "8k", 0.25, 0.25, 0.25], ["Ga", "4g", 0, 0.3086, 0], ["Ga", "4i", 0, 0, 0.3364], ["Ga", "4j", 0.5, 0, 0.1699]], "relaxed_in": "r²SCAN", "starting_structure": "a calculated one from the Alexandria database"}, "ground_state": {"method": "r²SCAN", "program": "dft", "energy_above_hull_meV_per_atom": 0, "magnetic_order": "ferromagnetic"}, "notes_on_the_results": {"notes": ["Its heat of solution on Ga3 is −0.28 eV, counted from Si (space group Fd-3m), so dissolving it gives off heat. That is for the growth of the host that favours the solute most, with a chemical potential, counted from the element at 0 K, of −0.14 eV for Ga, in equilibrium with solid Fe₃Ga from the Materials Project and solid MnGa from the Materials Project. The heat would be −0.19 eV on Ga1, −0.16 eV on Ga2, 0.42 eV on Fe2, 0.43 eV on Fe1 and 1.10 eV on Mn, in the growth that favours each. So those differences needn't be site preferences. The Si prefers the site of Ga3 to that of Fe2 by 0.75 eV where the host is grown poorest in Ga, the site of Ga3 to that of Fe2 by 0.64 eV where it is poorest in Fe, and the site of Ga3 to that of Fe2 by 0.69 eV where it is poorest in Mn. At saturation the heat on Ga3 is 0.19 eV, with chemical potentials, counted from the elements at 0 K, of −0.42 eV for Si and −0.09 eV for Ga, in equilibrium with solid FeGa₃ from the Materials Project, solid Fe₃Si from our own calculations and solid MnFeSi (structure by analogy). That heat depends on how stable solid Fe₃Si and solid MnFeSi really are, for which only a predicted structure was used. The higher the heat at saturation, the less dissolves.", "With the Si on Ga3, relaxing moves the nearest atoms: 6 Fe by 0.05 Å inwards; 3 Ga by 0.04 Å outwards; 2 Mn by 0.12 Å inwards. The Si stays on the site, and as nearest neighbours has 6 Fe at 2.48 Å, 2 Mn at 2.74 Å and 3 Ga at 2.90 to 2.94 Å. By the cell's stress and the host's bulk modulus, each atom of Si would shrink the crystal by 2.4 Å³, or 18% of a mean atom's volume. The Si has a moment of 0.11 μB, against the host's. It changes the crystal's net moment by +0.41 μB.", "On Ga1 the Si would change the volume by −1.6 Å³, has a moment of 0.12 μB against the host's, and has 6 Fe at 2.47 Å and 1 Mn at 2.53 Å. On Ga2 it would change the volume by −2.2 Å³, has a moment of 0.10 μB against the host's, and has 6 Fe at 2.50 Å, 1 Mn at 2.75 Å and 3 Ga at 2.81 to 2.87 Å. On Fe2 it would change the volume by +1.0 Å³, has next to no moment, and has 4 Fe at 2.41 Å and 6 Ga at 2.63 to 2.65 Å. On Fe1 it would change the volume by +1.3 Å³, has next to no moment, and has 4 Fe at 2.41 Å and 6 Ga at 2.62 to 2.66 Å. On Mn it would change the volume by +4.7 Å³, ends 1.05 Å off the site, has next to no moment, and has 1 Ga at 2.34 Å and 6 Fe at 2.65 Å.", "No site between the atoms was calculated. Each cell was relaxed again after the Si had been pushed 0.3 Å off its place, so that no symmetry could hold it. That lowered the cell's energy by 0.73 eV for the lone Si on Mn, and the results above are for that form. A lower form may still have been missed. Zero-point motion and the entropy of vibrations are left out."]}, "run_times": {"this_property": ["Choice of a supercell: 2 s on 16 vCPUs (AMD EPYC).", "r²SCAN single point (13 atoms, 864 k-points, spin-polarised): 62 s on 4 vCPUs (AMD EPYC 9R45).", "r²SCAN single point, 9 runs (spin-polarised): from 45 s (13 atoms, 864 k-points) to 16 min (52 atoms, 6×6×6 k-mesh) on 16 vCPUs, summing to 51 min.", "r²SCAN relaxation in a fixed cell, 19 runs (52 atoms, 3×3×3 k-mesh, spin-polarised): from 26 s (4 steps) to 15 min (13 steps) on 16 vCPUs, summing to 54 min.", "Together these used 28 vCPU-hours.", "Its runs, timed or not, include those on the perfect crystal, but not any shared ones behind its elements' energies and its competing phases."]}}